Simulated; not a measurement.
{"formula": "ScNpMoO6", "space_group": "P4_2nm", "property": "magnetic ordering temperature, exchange couplings and magnons", "method": {"name": "r²SCAN linear response, with a classical Monte Carlo", "program": "The DFT code and UppASD 6.0.2", "known_error": "On insulators it came within a fifth of the measured ordering temperature for 10 of 16 in our first test, but within a quarter for only 3 of 11 in a second, where it gave 0.5 to 5 times the measured one."}, "notes": ["The spins are turned slightly, with all the electrons free to relax, and the energy is mapped on E = −Σ J e·e over pairs of unit vectors, so a positive J favours parallel spins.", "The response is on a k-mesh of 128 points, with 192 empty bands and a smearing of 0.05 eV.", "The response leaves out the U with which the crystal was relaxed.", "The Curie–Weiss temperature is much rougher than an ordering temperature, and can have the wrong sign where couplings compete.", "The remaining notes are on the crystal's structure and ground state.", "The ground state's moments on neptunium are the spins alone, without the orbital moments that spin–orbit coupling brings. The real moments on neptunium, and their order, may be quite different, or they may vanish.", "The gap in r²SCAN+U may be too narrow, but a U on Mo or W can also open a gap in a crystal that is really a metal.", "r²SCAN+U can choose the wrong magnetic order, or give one to a crystal that really has none."], "caution": "Some of these results are doubtful; see the notes after them.", "structure": {"cell": {"a": 4.852, "c": 9.75}, "sites": [["Sc", "2a", 0, 0, 0], ["Np", "2a", 0, 0, 0.3351], ["Mo", "2a", 0, 0, 0.6691], ["O", "4c", 0.1932, 0.1932, 0.1701], ["O", "4c", 0.1926, 0.1926, 0.5011], ["O", "4c", 0.1948, 0.1948, 0.8351]], "relaxed_in": "r²SCAN+U (U = 1 eV on Np and 2.7 eV on Mo)", "starting_structure": "a calculated one from the Alexandria database"}, "values": {"curie_temperature_K": null}, "ground_state": {"method": "r²SCAN+U", "program": "dft", "energy_above_hull_meV_per_atom": 134, "magnetic_order": "ferromagnetic"}, "notes_on_the_results": {"notes": ["Because of the f moments of Np, none of the figures below is given as a value.", "In this calculation it is an insulator, with a gap of 0.36 eV. That is judged on a k-mesh, between whose points so narrow a gap may close. Its spins are Np 1.62 and Mo 2.38 μB, with what they induce around them. Spin–orbit coupling is left out, and the functional describes the f moments of Np badly, so what follows may be far from the truth.", "The chief couplings in meV, each with the first atom's number of such neighbours: Np–Mo +51.4 (1 at 3.26 Å), +29.1 (4 at 3.79 Å); Mo–Mo −2.7 (4 at 4.85 Å), −1.6 (4 at 5.96 Å), −1.2 (4 at 5.96 Å); Np–Np −1.0 (4 at 5.96 Å), +0.3 (4 at 5.96 Å).", "All of one atom's couplings add up to: Np +170, Mo +152 meV. The model fades them out between 7 and 14 Å, and each sum is of the faded ones, though the chief couplings are given whole.", "In the model this order is stable against every small turn, so no spiral, canting or other order lies lower.", "In a classical Monte Carlo (UppASD) it orders at 413 K, against 623 K in mean field. The Curie–Weiss temperature is +563 K for these classical spins.", "Magnons, by UppASD's linear spin-wave theory without anisotropy: their band is 357 meV wide, and the stiffness D of ħω = Dq² is 349 meV Å². That is an exchange stiffness A of 4.9 pJ/m.", "With the same couplings, quantum spins that all had one S would have mean-field and Curie–Weiss temperatures (S + 1)/S times as large as these classical ones. But the model's moments differ in size, and if the real spins do too, no such factor holds."]}, "run_times": {"this_property": ["r²SCAN single point (18 atoms, 64 k-points, spin-polarised, light settings): 55 s on 4 vCPUs (Intel Xeon).", "r²SCAN single point with exchange couplings (18 atoms, 128 k-points, spin-polarised): 9.6 min on 16 vCPUs (Intel Xeon).", "UppASD, classical Heisenberg Monte Carlo temperature scan with the model's ground state and spin waves (4 spins and 394 couplings per cell, supercells of some thousands of spins): 24 s on 16 vCPUs (Intel Xeon).", "Together these used 2.7 vCPU-hours."]}}